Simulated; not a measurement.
{"formula": "Sc4Pt3Sn", "space_group": "R-3m", "property": "electric field gradients and quadrupole couplings", "method": {"name": "r²SCAN", "program": "dft", "known_error": "These runs use's own PAW data, which differ from the ground state's."}, "notes": ["The gradients are for atoms at rest. Vzz is the tensor's principal value of largest size. A coupling is the size of eQVzz/h, for the isotope's tabulated quadrupole moment Q (Stone, IAEA, INDC(NDS)-0833, 2021). A site's number counts its element's sites in the structure's order.", "Spin–orbit coupling is left out, which can move the gradients at and beside Pt and Sn. In our tests it moved some heavy elements' by next to nothing, and Bi's in Bi₂Se₃ by over half."], "caution": "Some of these results are doubtful; see the notes after them.", "structure": {"cell": {"a": 4.732, "c": 23.292}, "sites": [["Sc", "6c", 0, 0, 0.1172], ["Sc", "6c", 0, 0, 0.3695], ["Pt", "3a", 0, 0, 0], ["Pt", "6c", 0, 0, 0.2399], ["Sn", "3b", 0, 0, 0.5]], "relaxed_in": "r²SCAN", "starting_structure": "a calculated one from the Alexandria database"}, "values": {"sites": {"Sc1": {"Vzz_1e21_V_per_m2": -0.64, "asymmetry": 0.0, "isotope": "45Sc", "quadrupole_coupling_size_MHz": 3.39, "highest_NQR_line_MHz": 0.727}, "Sc2": {"Vzz_1e21_V_per_m2": 0.55, "asymmetry": 0.0, "isotope": "45Sc", "quadrupole_coupling_size_MHz": 2.93, "highest_NQR_line_MHz": 0.628}, "Pt1": {"Vzz_1e21_V_per_m2": 5.13, "asymmetry": 0.0, "Vzz_axis": "along c (towards a neighbouring Sc)"}, "Pt2": {"Vzz_1e21_V_per_m2": 0.85, "asymmetry": 0.0, "Vzz_axis": "along c (towards a neighbouring Sc)"}, "Sn": {"Vzz_1e21_V_per_m2": -5.02, "asymmetry": 0.0}}}, "ground_state": {"method": "r²SCAN", "program": "dft", "energy_above_hull_meV_per_atom": 68, "magnetic_order": "none"}, "notes_on_the_results": {"notes": ["By Löwdin's projections in the DFT code, Pt1's d orbitals hold 9.05 electrons, and dxy + dx²−y² − (dxz + dyz)/2 − dz² is 0.00, with z along the axis of Vzz; Pt2's d orbitals hold 9.06 electrons, and dxy + dx²−y² − (dxz + dyz)/2 − dz² is −0.01, with z along the axis of Vzz. These counts move charge from anions to cations, so they compare only between sites with like neighbours, and to about 0.03 electron. A positive imbalance makes Vzz more positive, but uneven p orbitals, which aren't counted, often outweigh it.", "The gradient at Pt1 and Pt2 is what is left of large parts that cancel.", "At Sc1, Sc2 and Sn, a coarser mesh of k-points may change the gradient by up to a quarter, or by 0.04 × 10²¹ V/m² where it is small.", "We haven't compared a gradient at Pt1 and Pt2 with measurement, so the known error doesn't cover it."]}, "run_times": {"this_property": ["r²SCAN single point with electric field gradients (8 atoms, 2,916 k-points): 81 s on 4 vCPUs (Intel Xeon).", "r²SCAN single point with electric field gradients on a coarser k-mesh as a check (8 atoms, 1,372 k-points): 82 s on 4 vCPUs (Intel Xeon).", "r²SCAN single point (8 atoms, 784 k-points): 24 s on 4 vCPUs (AMD EPYC).", "Together these used 12 vCPU-minutes."]}}